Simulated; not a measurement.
{"formula": "BaAgZnF6", "space_group": "C2", "property": "band gap", "method": {"name": "HSE06, without phonons or spin–orbit coupling", "program": "dft", "known_error": "We have no test on such magnets, and in our tests on 44 magnetic insulators of 3d metals HSE06 missed the measured gap by 0.7 eV on average."}, "notes": ["The least direct gap is taken within one spin.", "Coordinates of k are in the reciprocal axes of the conventional cell.", "The remaining notes are on the crystal's structure and ground state.", "r²SCAN can choose the wrong magnetic order, or give one to a crystal that really has none."], "caution": "The crystal's structure or ground state is in some doubt; see the notes after the results.", "structure": {"cell": {"a": 5.8, "b": 9.417, "c": 5.54, "beta": 92.41}, "sites": [["Ag", "2a", 0, 0, 0], ["Ba", "2b", 0, 0.3284, 0.5], ["Zn", "2a", 0, 0.6594, 0], ["F", "4c", 0.134, 0.827, 0.203], ["F", "4c", 0.1505, 0.5286, 0.2335], ["F", "4c", 0.197, 0.1571, 0.1901]], "relaxed_in": "r²SCAN", "starting_structure": "a calculated one from the Alexandria database"}, "values": {"band_gap_eV": 2.89, "gap_type": "indirect", "valence_top_at": "zone-boundary point k = (0, 0, 0.5)", "conduction_bottom_at": "zone-boundary point k = (0, 1, 0.5)", "least_direct_gap_eV": 2.94, "least_direct_gap_at": "zone-boundary point k = (0, 1, 0.5)", "sizes_of_the_largest_moments_within_atomic_spheres_μB": {"Ag": 0.63}}, "ground_state": {"method": "r²SCAN", "program": "dft", "energy_above_hull_meV_per_atom": 60, "band_gap_eV": 1.09, "magnetic_order": "ferromagnetic", "kind_of_order_is_decided_in_this_method": false}, "notes_on_the_results": {"notes": ["Both edges belong to the minority spin.", "The remaining notes are on the crystal's structure and ground state.", "The magnetic order is undecided, since the lowest states are too close to rank with confidence.", "The gap depends on the order: in r²SCAN and on the same k-points, another state, with opposed spins and no net moment, has a gap that is 0.05 eV wider."]}, "run_times": {"this_property": ["HSE06 single point with band energies (9 atoms, 45 k-points, bands at 6 k-points, spin-polarised): 37 s on 16 vCPUs (AMD EPYC)."]}}